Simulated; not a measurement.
{"formula": "SrRhPdBi2", "space_group": "P2_1/m", "property": "plasma frequency and Fermi velocity", "method": {"name": "r²SCAN+rVV10", "program": "The DFT code and BoltzTraP2 26.3.1", "known_error": "In our tests on 28 metals, its plasma frequencies missed the measured ones by 13% in the median and were mostly too high, most of all in the magnets Fe and FeSn, at 1.7 and 2.6 times the measured."}, "notes": ["BoltzTraP2 interpolated the bands from 1720 irreducible k-points. The sums over the Fermi surface are at 300 K, without spin–orbit coupling. The plasma frequency is Drude's, unscreened. All electrons are taken to have one mean free path λ, which isn't calculated. Correlations that make electrons heavier are left out."], "structure": {"cell": {"a": 4.884, "b": 4.805, "c": 10.399, "beta": 92.03}, "sites": [["Sr", "2e", 0.2389, 0.25, 0.2438], ["Rh", "2e", 0.2615, 0.25, 0.6195], ["Pd", "2e", 0.8107, 0.25, 0.0013], ["Bi", "2e", 0.2924, 0.25, 0.8751], ["Bi", "2e", 0.7526, 0.25, 0.5015]], "relaxed_in": "r²SCAN+rVV10", "starting_structure": "a calculated one from the Open Quantum Materials Database"}, "values": {"plasma_frequency_eV": 4.0, "rms_fermi_velocity_1e5_m_per_s": 5.13, "resistivity_times_mean_free_path_1e-16_ohm_m2": 16.7, "lowest_plasma_frequency_eV": 2.93, "highest_plasma_frequency_eV": 4.47, "resistivity_times_mean_free_path_along_best_axis_1e-16_ohm_m2": 13.4, "resistivity_times_mean_free_path_along_worst_axis_1e-16_ohm_m2": 31.7}, "ground_state": {"method": "r²SCAN+rVV10", "program": "dft", "energy_above_hull_meV_per_atom": 18, "magnetic_order": "none"}, "notes_on_the_results": {"notes": ["The plasma frequency is 4.47 eV along b, 4.41 along a and 2.93 normal to the ab plane, with a root mean square of 4.00. On their own k-mesh, these sums have 0.57 states per eV and atom at the Fermi level.", "The resistivity times λ is 13.4 × 10⁻¹⁶ Ω m² along a, 13.6 along b and 31.7 normal to the ab plane, with a harmonic mean of 16.7."]}, "run_times": {"this_property": ["r²SCAN+rVV10 single point with band energies, 8 runs (10 atoms, 196 k-points): from 13 s (bands at 88 k-points) to 32 s (bands at 860 k-points) on 16 vCPUs (AMD EPYC), summing to 3.0 min.", "BoltzTraP2, band interpolation and Boltzmann transport, 4 runs (10 atoms, 7 bands): from 3 s (88 irreducible k-points) to 14 s (1,720 irreducible k-points) on 4 vCPUs (AMD EPYC), summing to 25 s.", "Together these used 50 vCPU-minutes."]}}